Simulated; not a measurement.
{"formula": "CoPtAl2", "space_group": "Fm-3m", "property": "magnetic moments under pressure", "method": {"name": "r²SCAN, from cells of slightly less and more volume with the shape and atoms relaxed, at 0 K", "program": "dft", "known_error": "In our tests of r²SCAN on three strongly magnetic metals, the net moment's fall with pressure was within 12% of the measured one in two of them, but three times too small in YFe₂, and in 29 crystals whose d ln m/d ln V was 1 or more, another meta-GGA found no magnetic order in half, and typically differed by a factor of two in the rest."}, "notes": ["The values leave out spin–orbit coupling.", "The remaining notes are on the crystal's structure and ground state.", "r²SCAN can give a metal moments that are too large, or that the real one lacks, and can choose the wrong order."], "caution": "The crystal's structure or ground state is in some doubt; see the notes after the results.", "structure": {"cell": {"a": 5.952}, "sites": [["Co", "4a", 0, 0, 0], ["Pt", "4b", 0.5, 0.5, 0.5], ["Al", "8c", 0.25, 0.25, 0.25]], "relaxed_in": "r²SCAN", "starting_structure": "a calculated one from the Alexandria database"}, "values": {"log_moment_slope_with_log_volume": 0.88, "hydrostatic_bulk_modulus_GPa": 182}, "ground_state": {"method": "r²SCAN", "program": "dft", "energy_above_hull_meV_per_atom": 0, "magnetic_order": "antiferromagnetic", "kind_of_order_is_decided_in_this_method": false}, "notes_on_the_results": {"notes": ["With 2% less and more volume (steps of 0.02 in ln V), and the shape and atoms relaxed, in the same magnetic order, the pressure changes by +3.81 and −3.49 GPa, which is a bulk modulus of 182 GPa.", "The integral of the spin density's size, which is 0.45 μB per atom, changes by −1.80% when squeezed and by +1.73% when stretched, so d ln m/d ln V is 0.88.", "The remaining notes are on the crystal's structure and ground state.", "The magnetic order is undecided, since the lowest states are too close to rank with confidence.", "In its magnetic order, a distortion strains the crystal by up to 0.6%, which is averaged out in the structure that is given."]}, "run_times": {"this_property": ["r²SCAN relaxation in a fixed cell, 5 runs (8 atoms, 810 k-points, spin-polarised, 1 step): 7 to 13 s each on 16 vCPUs (Intel Xeon), summing to 46 s."]}}